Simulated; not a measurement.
{"formula": "YbAtF", "space_group": "P4/nmm", "property": "refractive index and optical absorption", "method": {"name": "r²SCAN+rVV10 by independent particles, moved to HSE06's gap, without excitons, local fields, phonons or spin–orbit coupling", "program": "dft", "known_error": "We have no test on compounds of ytterbium, and in our tests on 54 other crystals with direct gaps over 1.2 eV, it missed the refractive index measured below the gap by 3% on average."}, "notes": ["The onsets share the error of HSE06's gap. In our tests on two compounds of divalent ytterbium, HSE06's gap without spin–orbit coupling was 0.3 and 0.85 eV narrower than the measured one.", "HSE06 puts ytterbium's filled 4f levels too high, so a gap that starts from them is too narrow, and far too narrow with the coupling.", "The remaining notes are on the crystal's structure and ground state.", "Nearly all the compounds of At from which the hull is built are copies of like elements' compounds, so a missing competing phase is likelier than usual.", "r²SCAN puts ytterbium's filled 4f states too high, so the real gap may be much wider than r²SCAN's.", "With spin–orbit coupling a gap in r²SCAN+rVV10 is usually too narrow, so it needn't be nearer the real one than the gap without."], "caution": "Some of these results are doubtful; see the notes after them.", "values": {"refractive_index_at_long_wavelengths": 2.06, "electronic_permittivity": 4.25, "refractive_index_at_589_nm": 2.14, "refractive_index_at_589_nm_by_polarisation": {"across c": 2.18, "along c": 2.05}, "birefringence_at_long_wavelengths": 0.111, "birefringence_at_589_nm": 0.128, "abbe_number": null, "onset_of_direct_absorption_at_1_per_μm_eV": 3.25, "onset_above_band_gap_eV": 0.63, "onset_of_direct_absorption_at_10_per_μm_eV": 3.79, "direct_absorption_at_589_nm_per_μm": 0, "efficiency_of_an_ideal_solar_cell_0.5_μm_thick_by_direct_absorption_percent": 4.7}, "structure": {"origin_choice": 2, "cell": {"a": 4.045, "c": 9.276}, "sites": [["Yb", "2c", 0.25, 0.25, 0.1385], ["At", "2c", 0.25, 0.25, 0.6772], ["F", "2a", 0.75, 0.25, 0]], "relaxed_in": "r²SCAN+rVV10", "starting_structure": "a guess, made by putting other elements into another crystal's structure, with its cell estimated from like compounds, by learned potentials and a fit to DFT's volumes"}, "ground_state": {"method": "r²SCAN+rVV10", "program": "dft", "energy_above_hull_meV_per_atom": 0, "magnetic_order": "none"}, "notes_on_the_results": {"notes": ["The shift to HSE06's gap, of 2.16 eV, is probably set by d or f levels. It would then be false for the other transitions, and this spectrum far from the real one.", "Every transition is moved up by 2.16 eV, which makes the least direct gap 2.66 eV, as in HSE06. The band gap in HSE06 is 2.63 eV, and without phonons nothing is absorbed between the two.", "The transition across r²SCAN+rVV10's least direct gap, at Γ, is weak: its Kane energy 2|p|²/m is 0.04 eV, as a mean over polarisations (0.05 across c and 0.00 along c). That is summed over the 2 transitions within about 0.03 eV of the lowest. The first transition at that point whose mean Kane energy is 1 eV or more lies 3.06 eV higher.", "Direct absorption that is under 1 per μm, but can still matter in a thick piece, begins at the least direct gap of 2.66 eV.", "Some polarisation reaches 1 per μm at 3.21 eV, and at 3.31 eV all of them do, a spread of 0.11 eV. By axis, it is first reached at 3.21 eV across c and 3.31 eV along c.", "Up to 10 eV, the mean ε₂, smoothed by 0.1 eV, has peaks of 2.9 at 4.3 eV, 1.6 at 5.0 eV, 1.5 at 6.0 eV and 9.2 at 9.1 eV.", "The mean index rises by 0.0679 from 656 to 486 nm, for an Abbe number of 16.7, which doesn't count, since the crystal absorbs at or near those wavelengths.", "Sunlight (AM1.5G) offers 4.7 mA/cm² above the band gap of 2.63 eV, of which a film 500 nm thick on a mirror, with no reflection at its front, absorbs 2.2. With only the radiative loss of a perfect absorber with that gap, a film's efficiency would be 4.7%. That is as uncertain as the absorption near the edge.", "The shift exceeds the gap that it corrects, so the strength of the absorption near the edge is uncertain. Local fields would lower the index and the absorption most for light polarised perpendicular to its layers. In our tests on four layered semiconductors, that index less the one within the layers was 0.2 to 0.6 too high, so a large birefringence may be half the real one, and a small one many times too small or of the wrong sign. If p, d or f levels of At form a band edge, spin–orbit coupling mixes them, which can brighten a weak or forbidden transition, though not one that parity forbids, and can shrink the spread between polarisations. r²SCAN+rVV10 misplaces the f levels of Yb, so the transitions from or to them are unreliable.", "Spin–orbit coupling, which is left out, narrows the least direct gap by 0.63 eV, and may move the onsets by as much. The absorption at 589 nm could then be much stronger. A solar cell's efficiency could be far from this one.", "The remaining notes are on the crystal's structure and ground state.", "One compound that might be among its lowest competing phases, Yb₆At₁₃ (structure by analogy, space group P-1, with 38 atoms in its primitive cell), went uncalculated, so the energy above the hull may be too low.", "r²SCAN binds trivalent Yb too weakly, by about 0.6 eV for each Yb atom beyond its usual error, and divalent YbCl₂ by 0.4, in our tests against measurement. Spin–orbit coupling, left out unless a result names it, is strong in At. In our r²SCAN tests it raised four astatides' formation energies by 0.2 eV per At atom, lowered KAtF₄'s by as much, and narrowed the astatides' gaps by up to 0.9 eV.", "Spin–orbit coupling takes the ground state's density of states at the Fermi level from 0.00 to 1.47 per eV per atom."]}, "run_times": {"this_property": ["HSE06 single point with band energies (6 atoms, 147 k-points, bands at 6 k-points): 1.9 min on 16 vCPUs (Intel Xeon).", "r²SCAN+rVV10 single point with independent-particle optics, 2 runs (6 atoms, 216 k-points): 17 s (1 k-point for the optics, 20 empty bands) and 3.5 min (39 empty bands, k·p interpolation between the k-points) on 4 vCPUs.", "Together these used 46 vCPU-minutes."]}}